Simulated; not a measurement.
{"formula": "C5H9N3O2", "space_group": "P2_1/c", "property": "spin–orbit splittings at the band edges", "method": {"name": "r²SCAN with spin–orbit coupling", "program": "dft", "known_error": "In our tests on 11 semiconductors with no atom heavier than tellurium, r²SCAN's split-off energies were typically 5% under the measured ones (in Carrier and Wei, arXiv:cond-mat/0403409), while its gaps are usually too narrow, and its spin splittings have had only one test against measurement (Sakano et al., arXiv:1205.3005)."}, "notes": ["The bands, and so the gap, were made self-consistent with spin–orbit coupling, with no atom moved.", "The crystal has an inversion, which with time reversal keeps every level twofold, so no band's spins are split.", "Coordinates of k are in the reciprocal axes of the conventional cell.", "The remaining notes are on the crystal's structure and ground state.", "In a crystal of molecules, the gap in r²SCAN+rVV10 was typically 35 to 45% narrower than by G₀W₀ in our tests."], "caution": "The crystal's structure or ground state is in some doubt; see the notes after the results.", "structure": {"cell": {"a": 7.269, "b": 7.69, "c": 11.648, "beta": 93.97}, "sites": [["C", "4e", 0.156, 0.0903, 0.4326], ["C", "4e", 0.2198, 0.7055, 0.8564], ["C", "4e", 0.2221, 0.1394, 0.0419], ["C", "4e", 0.3329, 0.5903, 0.0489], ["C", "4e", 0.3264, 0.0834, 0.7258], ["H", "4e", 0.0762, 0.7236, 0.8261], ["H", "4e", 0.128, 0.0846, 0.9746], ["H", "4e", 0.2745, 0.6757, 0.3962], ["H", "4e", 0.191, 0.0515, 0.7553], ["H", "4e", 0.1858, 0.0903, 0.1252], ["H", "4e", 0.2985, 0.673, 0.7828], ["H", "4e", 0.3639, 0.1038, 0.0263], ["H", "4e", 0.3666, 0.2137, 0.7535], ["H", "4e", 0.43, 0.5072, 0.2617], ["O", "4e", 0.0647, 0.1473, 0.349], ["O", "4e", 0.411, 0.7207, 0.0873], ["N", "4e", 0.1976, 0.1734, 0.536], ["N", "4e", 0.2359, 0.572, 0.9434], ["N", "4e", 0.3254, 0.0693, 0.6017]], "relaxed_in": "r²SCAN+rVV10", "starting_structure": "a measured one from the Crystallography Open Database"}, "values": {"r²SCAN_gap_without_the_coupling_eV": 4.63, "r²SCAN_gap_with_the_coupling_eV": 4.63, "valence_top_at": "near k = (0.42, 0, −0.08)", "conduction_bottom_at": "Γ", "valence_spin_splitting_meV": 0, "valence_spin_splitting_coefficient_α_eV_Å": 0, "conduction_spin_splitting_meV": 0, "conduction_spin_splitting_coefficient_α_eV_Å": 0}, "ground_state": {"method": "r²SCAN+rVV10", "program": "dft", "energy_above_hull_meV_per_atom": 194, "magnetic_order": "none"}, "notes_on_the_results": {"notes": ["Without the coupling, neither edge is a threefold level that lies clear of the other bands, so no split-off energy is given.", "The remaining notes are on the crystal's structure and ground state.", "Its volume ends 9% smaller than in the measured structure from which it began. The calculation leaves out thermal and zero-point expansion.", "Learned potentials relaxed some other structures of this formula and put them higher, and DFT didn't calculate them, so one may still be lower."]}, "run_times": {"this_property": ["r²SCAN single point, 2 runs (76 atoms): 7 s (18 k-points) and 24 s (60 k-points) on 16 vCPUs.", "r²SCAN single point with band energies, 2 runs (76 atoms, 18 k-points): 17 s (bands at 22 k-points) and 72 s (bands at 69 k-points) on 16 vCPUs (Intel Xeon).", "r²SCAN+SOC single point with band energies (76 atoms, 18 k-points, with a search for the band edges over many further k-points): 65 s on 16 vCPUs (Intel Xeon).", "Together these used 49 vCPU-minutes."]}}